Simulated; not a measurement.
{"formula": "C10H8Br2Cl2CuN2", "space_group": "P2_1/c", "property": "relaxed structure and formation energy", "method": {"name": "r²SCAN+rVV10", "program": "dft", "known_error": "On molecular and organic crystals with hydrogen in our tests, none with a Hubbard U, it put 14 formation energies 0.1 eV per atom below their measured enthalpies, and made volumes 5% too small, on average. Its competing phases and elements may have used any of our builds. Put on one zero, their energies agreed within 0.13 meV per atom in nine of ten, but about one magnetic run in fifty ended in another state."}, "notes": ["The hull is built from a list of measured and predicted phases of these elements, in the same method. Most of those were relaxed by a learned potential and then loosely by DFT, which in a few left the potential's cell as it was.", "In our tests the cohesive energies of 22 transition metals missed by 0.4 eV per atom on average, and a compound carries its elements' errors in proportion.", "The formation energy leaves out zero-point energy, which matters with so much hydrogen.", "The cohesive energy is relative to free atoms, and not to free molecules.", "An organic compound can lie far above the hull and still keep, since its bonds change only over high barriers.", "The groups are judged by their atoms' distances, and leave out bonds to metals.", "A label such as H1 counts that element's sites, in the structure's order.", "Our list of phases has no other structure of this formula, so none was compared.", "r²SCAN binds monovalent Cu in halides too weakly against divalent Cu and the metal, by 0.3 to 0.5 eV for each Cu atom in our tests against measurement. So it makes the real CuCl, CuBr and CuI unstable, and halides with less Cu too stable.", "Its gap is called direct or indirect in the zone of the magnetic cell, which is twice as large as the crystal's primitive cell and folds its bands.", "Without a U, the gap in r²SCAN+rVV10 of a compound with moments on an open d shell can be several times too narrow.", "r²SCAN+rVV10 can choose the wrong magnetic order, or give one to a crystal that really has none."], "values": {"formation_energy_eV_per_atom": -0.1, "energy_above_hull_meV_per_atom": 289, "cohesive_energy_eV_per_atom": 4.7, "band_gap_eV": 1.28, "gap_is_direct": false, "least_direct_gap_eV": 1.29, "density_g_per_cm3": 2.33, "volume_Å3_per_atom": 12.82, "magnetic_order": "antiferromagnetic", "kind_of_order_is_decided_in_this_method": true, "net_moment_μB_per_formula_unit": 0.0, "covalent_groups_of_non_metals_per_formula_unit": {"C5H4ClN": 2}, "dimensions_of_bonding": 0, "is_polar": false, "nearest_neighbours_Å": {"H–C": 1.08, "N–C": 1.34, "C–C": 1.38, "C–Cl": 1.73, "N–Cu": 2.01, "Cu–Br": 2.44}, "neighbours": {"N": "2 C at 1.34 Å (119° apart) and 1 Cu at 2.01 Å", "H1, H2, H3 and H4": "1 C at 1.08 Å", "Cu": "2 N at 2.01 Å (180° apart) and 4 Br (2 at 2.44 and 2 at 3.14 Å) [CuN₂Br₄ octahedron, uneven bonds, angles 87 to 93°]", "C1 and C3": "1 H at 1.08 Å and 2 C at 1.38 to 1.39 Å (C–C–C 117 to 120°)", "C2 and C4": "1 H at 1.08 Å, 1 N at 1.34 Å and 1 C at 1.38 to 1.39 Å (N–C–C 121 to 122°)", "C5": "2 C at 1.39 Å (120° apart) and 1 Cl at 1.73 Å", "Br": "2 Cu at 2.44 and 3.14 Å (87° apart)", "Cl": "1 C at 1.73 Å"}, "shortest_distances_of_other_pairs_Å": {"Cu–C": 2.92, "Cu–Cu": 3.86}, "lowest_mixture_of_other_formulas": [{"formula": "NH4Cl", "space_group": "P-43m", "share_of_atoms": 0.48, "formation_energy_eV_per_atom": -0.706, "structure_is_from": "the Materials Project"}, {"formula": "C", "share_of_atoms": 0.4}, {"formula": "CuBr2", "space_group": "C2/m", "share_of_atoms": 0.12, "formation_energy_eV_per_atom": -0.422, "structure_is_from": "the Materials Project"}], "energy_above_that_mixture_meV_per_atom": 289}, "structure": {"cell": {"a": 3.865, "b": 13.802, "c": 12.022, "beta": 91.86}, "sites": [["N", "4e", 0.0105, 0.1407, 0.0418], ["H", "4e", 0.0167, 0.0885, 0.6247], ["H", "4e", 0.1881, 0.6119, 0.3047], ["H", "4e", 0.2143, 0.182, 0.8923], ["H", "4e", 0.2051, 0.7144, 0.7476], ["Cu", "2a", 0, 0, 0], ["C", "4e", 0.0156, 0.1643, 0.6015], ["C", "4e", 0.1, 0.6687, 0.3587], ["C", "4e", 0.1051, 0.7348, 0.8273], ["C", "4e", 0.1246, 0.2077, 0.9713], ["C", "4e", 0.1336, 0.1949, 0.4995], ["Br", "4e", 0.3861, 0.5357, 0.6598], ["Cl", "4e", 0.2887, 0.1128, 0.4045]], "relaxed_in": "r²SCAN+rVV10", "before_relaxation": {"source": "a measured one from the Crystallography Open Database", "space_group": "P2_1/c", "cell": {"a": 3.904, "b": 13.816, "c": 12.158, "beta": 90.52}, "sites": [["N", "4e", 0.0069, 0.1413, 0.0413], ["H", "4e", 0.0159, 0.0973, 0.6203], ["H", "4e", 0.1779, 0.6226, 0.3087], ["H", "4e", 0.1971, 0.1897, 0.9008], ["H", "4e", 0.1992, 0.7149, 0.7594], ["Cu", "2a", 0, 0, 0], ["C", "4e", 0.0113, 0.1637, 0.6001], ["C", "4e", 0.1029, 0.6701, 0.3596], ["C", "4e", 0.1106, 0.7332, 0.8289], ["C", "4e", 0.1196, 0.2092, 0.9713], ["C", "4e", 0.1269, 0.1938, 0.4981], ["Br", "4e", 0.38, 0.5346, 0.6547], ["Cl", "4e", 0.2832, 0.1122, 0.4031]]}}, "measured": ["Measured at 86 K: a = 3.904 Å, b = 13.816 Å, c = 12.158 Å and β = 90.52° (Awwadi et al., Crystal Growth & Design, 2011; COD 4501211). The relaxed volume is 2.2% smaller. In the measured cell, the relaxed fractional coordinates put every atom but H within 0.07 Å of its measured place, and every H within 0.17 Å. A measured place of H is often rough, above all where it was found with X-rays, which hardly see H and put it too near the atom that it is bonded to."], "notes_on_the_results": {"notes": ["DFT reaches this structure both by itself and after a learned potential has taken the relaxation's first steps. No distortion of lower symmetry was looked for, except any that an order of spins or orbitals brings, so the crystal may be unstable against one.", "Through its 2 N and 4 Br, Cu shares edges with 2 Cu. That count leaves out C and Cl.", "The strongest bonds, judged by their lengths, form separate CuC₁₀N₂H₈Br₂Cl₂ groups, and the shortest contact between those is H–H at 2.34 Å. Between atoms other than H it is Cu–Br at 3.14 Å.", "The formation energy is relative to N₂ molecules, H₂ molecules, fcc Cu, graphite, solid Br₂ and Cl₂ molecules."]}, "run_times": {"relaxation_and_ground_state": ["The learned potential PET-MAD, first guess at the structure, which DFT may not use (50 atoms): 31 s on 4 vCPUs (AMD EPYC).", "r²SCAN+rVV10 single point, 11 runs: from 8 s (50 atoms, 12 k-points, light settings) to 22 s (100 atoms, 6 k-points, spin-polarised, light settings) on 16 vCPUs, summing to 3.0 min.", "r²SCAN+rVV10 relaxation, 7 runs (spin-polarised): from 29 s (50 atoms, 20 k-points, 2 steps) to 1.7 min (100 atoms, 40 k-points, 2 steps) on 16 vCPUs (Intel Xeon), summing to 7.1 min.", "r²SCAN+rVV10 single point with band energies, 2 runs (100 atoms, 40 k-points, spin-polarised): 2.0 min (bands at 27 k-points) and 2.3 min (bands at 69 k-points) on 16 vCPUs (Intel Xeon).", "Together these used 3.9 vCPU-hours."]}}